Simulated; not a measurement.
{"formula": "VRuP", "space_group": "Pnma", "property": "Mössbauer parameters", "of": {"nucleus": "99Ru"}, "method": {"name": "r²SCAN", "program": "dft", "known_error": "In our tests its isomer shifts missed 11 measured ones by 0.06 mm/s on average, of a range of 1.9."}, "notes": ["The parameters are for atoms at rest. Velocities are for the γ ray of 89.4 keV. The coupling is eQVzz, for the excited level's tabulated quadrupole moment Q of +231 mb (Stone, IAEA, INDC(NDS)-0833, 2021).", "The hyperfine field rests on the calculated magnetic order, leaves out its orbital and dipolar parts, which can be as large, and isn't given as a value. In our tests on two oxides, with parallel spins, it was 0.9 and 2.9 times the measured one.", "The isomer shift is against Ru metal, from the density at the nucleus by a straight line that is fitted to the measured shifts of 11 sites. Four of those are complex ions, which we calculated in salts of our own choice. We haven't compared this nucleus's calculated couplings with measured ones.", "The gradients are those of the magnetic state, whose order, uneven filling of the orbitals or slight distortion can give a site a gradient or an asymmetry that the structure's symmetry forbids.", "The remaining notes are on the crystal's structure and ground state.", "r²SCAN can give a metal moments that are too large, or that the real one lacks, and can choose the wrong order.", "r²SCAN's large moments on V made several metals' volumes over 5% too large in our tests."], "structure": {"cell": {"a": 6.041, "b": 3.812, "c": 6.903}, "sites": [["V", "4c", 0.0249, 0.25, 0.1741], ["Ru", "4c", 0.1539, 0.25, 0.5588], ["P", "4c", 0.2698, 0.25, 0.8759]], "relaxed_in": "r²SCAN", "starting_structure": "a calculated one, made by putting other elements into a structure from the Materials Project or the Crystallography Open Database and relaxing it with the learned potential PET-OMat"}, "values": {"sites": {"Ru": {"isomer_shift_mm_per_s": -0.26, "quadrupole_coupling_mm_per_s": -0.16, "Vzz_1e21_V_per_m2": -2.12, "asymmetry": 0.33, "Vzz_axis": "at 16° to its shortest bond (to P)", "contact_hyperfine_field_T": null}}}, "ground_state": {"method": "r²SCAN", "program": "dft", "energy_above_hull_meV_per_atom": 0, "magnetic_order": "antiferromagnetic"}, "notes_on_the_results": {"notes": ["At Ru the calculation gives a contact hyperfine field of size 7.8 T.", "By Löwdin's projections, Ru's d orbitals hold 7.51 electrons, and dxy + dx²−y² − (dxz + dyz)/2 − dz² is −0.03, with z along the axis of Vzz. These counts move charge from anions to cations, so they compare only between sites with like neighbours, and to about 0.03 electron. A positive imbalance makes Vzz more positive, but uneven p orbitals, which aren't counted, often outweigh it."]}, "run_times": {"this_property": ["r²SCAN single point with electric field gradients, 2 runs (12 atoms, spin-polarised): 58 s (540 k-points) and 88 s (1,176 k-points) on 16 vCPUs (AMD EPYC).", "r²SCAN single point (12 atoms, 540 k-points, spin-polarised): 54 s on 16 vCPUs (AMD EPYC).", "Together these used 53 vCPU-minutes."]}}